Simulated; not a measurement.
{"defect": "a dangling bond on Si, backed by three Si", "passivant": "As in place of the Si", "place": "0.6 Å into the Si from interface 1, the upper (001) face of Si under HfO₂", "stack": "HfO₂ on Si(001)", "series": ["one dangling bond's passivants (at H111, a dangling bond on Si, backed by three Si) in a stack of HfO₂ on Si(001), by the passivant", "As in place of the Si on the dangling bonds in a stack of HfO₂ on Si(001)"], "model": "The clean cell has 237 atoms and is 10.9 × 10.9 Å in the plane. It repeats 17 Å of Si and 14 Å of amorphous HfO₂, with no vacuum. The cell is a periodic stack of 17 Å of Si(001), at its own r²SCAN lattice in the plane, and 14 Å of amorphous HfO₂, of about 10.0 g/cm³. The channel's two faces have 24 Si–O and 4 Si–H bonds, and 2 Si–Si between their own atoms. The film has just enough oxygen to close every shell. The learned potentials NEP89 and PET-MAD melted the film and cooled it over about 160 ps, with restraints that kept the faces' chosen bonds, the layers and a small dipole, and kept it from crystallising. It was chosen from several such quenches for a clean gap and a weak field in the channel, in r²SCAN. r²SCAN made and undid 24 defects in it, to let it settle, and relaxed its atoms and its period. A real interface has many local structures, and this is only one model.", "method": "Plane-wave PAW DFT in our DFT code, with waves that fade out about a cutoff of 510 eV and end at 561, the one k-point (¼, ¼, ¼) and 0.01 eV of Gaussian smearing. The meta-GGA r²SCAN and the screened hybrid HSE06 each relaxed all the atoms, at a fixed lattice. The learned potential PET-MAD, which knows no charge, relaxed 12 starts of the bare defect and 15 with the passivant, and proposed their forms. Rough neutral single points, and then the relaxed states' orbitals, suggested which charges could be stable with the Fermi level between about -1.6 and 2.7 eV on HSE06's scale below. No charge past ±4 was tried, nor past ±2 in a cell that differs from the clean one only by an O atom or an added H. r²SCAN relaxed the likeliest forms, and any that were built by rule, with the charge +1, 0 or −1 when bare and 0, −1 or −2 with the passivant. HSE06 relaxed the lowest of them, and further starts. Each charge's lowest state was then solved again with a free spin and a search for lower electronic states. A charge counts only if it stays at the defect, and its periodic images are removed by this study's own solution of Komsa and Pasquarello's model for layered dielectrics. The single points are only of the charges that HSE06 holds. So small a cell can't show a shallow level. A layer's band edges are calculated apart, in the same functional on a k-mesh, and lined up by the potential at its inner atoms. They are the bulk material's, and lack a thin layer's confinement, though a monolayer's are those of the lone sheet. A crystal's have r²SCAN's shift from spin–orbit coupling, which nothing else has, and a glass's lie in the tails of its bands. No energy has vibrations or temperature.", "known_errors": "Against 10 measured activation energies of H₂'s reaction with dangling bonds and of the H's loss, with zero-point terms, HSE06 was 0.35 eV off on average (16% of their size). That missed our marks, but beat predicting no change between like cases. The others' mean misses were: HISS 0.36 eV (17%), r²SCAN 0.39 eV (18%). At the Si and Ge of a channel, its barriers counted from H₂ in the gas were on average 0.33 eV too low (21%), and its energies to free an H atom 0.48 eV too high (18%). Some of the measured barriers count from H₂ dissolved in the oxide, which could move that first error by 0.1 eV (6%) either way. Those are all in Si, SiGe, SiC or SiO₂, and no other material's, passivant's or step's energy was checked. r²SCAN's anharmonic X–H stretches were on average 2.6% from 12 measured ones, some of them on free surfaces. That failed our check, as it did no better between like cases than predicting no change. Against 10 measured levels of dangling bonds at Si and SiC under SiO₂, HSE06 was 0.58 eV off on average (28% of the gap). That failed our check, as it did no better between like cases than predicting no change. On Si its +1/0 levels were on average 0.31 eV too low (28%), and its 0/−1 levels 0.13 eV too high (12%). On SiC those of a C adatom over a second-layer C, which may not be the measured centre, were 2.01 eV too high (62%). Against 46 measured levels of main-group defects in bulk crystals, placed in the middle of such stacks' channels, HSE06 gave a value for 43, and was 0.13 eV off on average (7% of the gap). That missed our marks, but beat predicting no change between like cases. Against 24 measured levels of transition metals placed likewise, HSE06 was 0.18 eV off on average (13% of the gap). That passed our check. Against 9 measured levels in insulators, which are less surely assigned, HSE06 gave a value for 7, and was 0.54 eV off on average (8% of the insulator's calculated gap), mostly too low. That missed our marks, but beat predicting no change between like cases. Against 36 measured valence offsets at insulators, HSE06 was 0.73 eV off on average (36% of their size), mostly too low. That missed our marks, but beat predicting no change between like cases. HSE06's isotropic hyperfine couplings were a median of 22% from 9 measured ones. That missed our marks, but beat predicting no change between like cases. This stack's HSE06 barrier for holes from Si into amorphous HfO₂, as a mean over its interfaces, is 0.20 eV (8%) under the median of 6 laboratories' measurements, which span 0.6 eV. This stack's HSE06 barrier for electrons from the valence edge of Si into amorphous HfO₂, as a mean over its interfaces, is 0.07 eV (2%) under one laboratory's measurement. A 4×4 k-mesh moved r²SCAN's formation energies of seven defects by up to 0.03 eV (about 1%) in a stack on Si that is 12 Å wide, and a Si vacancy's by 0.18 eV (about 5%) in one of 11 Å. The search for forms had one round unless the method says two, and it can miss a lower one, above all in a glass. After one round, a harder search put some charge over 0.1 eV lower in r²SCAN in 18 of 70 random defects, by 0.55 eV on average (19% of those formation energies) and up to 1.3. After two, a third round did so in 8 of 50 others, by 0.47 eV on average (23% of those formation energies) and up to 1.0. A state with fewer than two unpaired electrons had our DFT code's light search for lower electronic states, and its standard one lowered none of 180 such states. In 139 defects, VASP's r²SCAN levels on the same structures differed by 0.02 eV on average (0.8% of the first layer's HSE06 gap). In 73 cases drawn at random, a wider search from another seed found a passivated form over 0.1 eV lower in r²SCAN for 21, by up to 3.44 eV (74% of its binding energy). In 69 cases, VASP's r²SCAN binding energy on the same structures differed by 0.03 eV on average (0.5%).", "notes": ["Bare: In r²SCAN charge +1 lies 0.39 eV lower, by its relaxation alone, once the defect has moved to a site nearby, which isn't counted here.", "With the passivant: Other charges were tried only in r²SCAN, which gave none that HSE06 took up. This cell can't show a shallow level."], "conventions": "Edges, levels and orbitals count from each functional's own valence edge of Si, where that layer comes nearest to the bare defect. A built-in field makes that edge vary with depth, which moves any energy that changes the charge. A binding energy is what it takes to remove the passivant, and a reaction energy is negative where passivation gives energy off. A solid element has its r²SCAN structure, with rVV10 for As, a dense k-mesh, and no spin unless it's Cr, Mn, Fe, Co or Ni. An energy at an edge or at mid-gap has the Fermi level there in Si, and each defect in its lowest held charge. Atoms keep their numbers in the clean stack, added ones follow those, and z runs across the layers. Each near atom is at its periodic image nearest the defect, so a bond may cross the cell's edge. An IAO charge is an atom's charge in our DFT code's intrinsic atomic orbitals.", "band_edges_eV": {"HSE06": {"Si": {"valence": 0.0, "conduction": 1.13}, "amorphous HfO₂": {"valence": -2.18, "conduction": 3.38}}, "HISS": {"Si": {"valence": 0.0, "conduction": 1.41}, "amorphous HfO₂": {"valence": -2.5, "conduction": 3.86}}, "TASK": {"Si": {"valence": 0.0, "conduction": 1.0}, "amorphous HfO₂": {"valence": -1.91, "conduction": 3.41}}, "r²SCAN": {"Si": {"valence": 0.0, "conduction": 0.76}, "amorphous HfO₂": {"valence": -1.67, "conduction": 2.78}}, "G₀W₀ from HSE06, in the bulk crystal, on HSE06's scale, with no like correction to the defect's levels": {"known_error": "G₀W₀'s edges aren't shown to be better than the hybrids'. It has no vertex terms or vibrations, its gap of Si is 1.41 eV, or 26% over the 1.12 measured at room temperature, and a start from r²SCAN made seven crystals' gaps 6 to 15% narrower.", "Si": {"valence": -0.55, "conduction": 0.86}}}, "reaction_energy_at_mid-gap_eV": {"exchanging atoms with grey As and Si": {"HSE06": -1.4, "HISS": -1.47, "r²SCAN": -1.36}}, "effect on the gap of Si": {"bare, it has a deep level in the gap; with the passivant, it is neutral across the gap": ["HSE06", "HISS", "r²SCAN"]}, "lowest_held_charges_as_the_Fermi_level_rises_through_that_gap": {"bare": {"HSE06": ["+1", "0", "−1"], "HISS": ["+1", "0", "−1"], "TASK": ["0", "−1"], "r²SCAN": ["0", "−1"]}, "passivated": {"HSE06": ["0"], "HISS": ["0"], "r²SCAN": ["0"]}}, "charge_transition_levels_eV": {"bare": {"+1/0": {"HSE06": 0.05, "HISS": 0.17, "TASK": -0.21, "r²SCAN": -0.2}, "0/−1": {"HSE06": 0.85, "HISS": 1.19, "TASK": 0.73, "r²SCAN": 0.62}}, "passivated": "No deep level was found."}, "agreement_of_the_functionals": {"all_give_the_reaction_with_the_elements_one_sign": true, "all_give_one_effect_on_the_gap": true}, "bare_at_mid-gap_in_HSE06": [{"charge": "0", "net_spin_moment_mu_B": 1, "atoms": [{"atom": "Si100", "bonds_angstrom": {"Si91": 2.335, "Si92": 2.346, "Si99": 2.398}, "bond_angles_degrees": [109.0, 109.1, 112.7], "iao_charge": -0.06, "iao_charge_in_the_clean_stack": 0.05}], "largest_move_of_a_host_atom_angstrom": {"within 5 Å": 0.07, "beyond": 0.04}, "hirshfeld_spins": {"Si100": 0.55}, "hyperfine_couplings_MHz": [{"atom": "Si100", "isotope": "Si-29", "isotropic": -261.6, "principal_values": [-398.8, -193.5, -192.5]}, {"atom": "Si83", "isotope": "Si-29", "isotropic": -50.0, "principal_values": [-55.9, -47.8, -46.2]}, {"atom": "Si84", "isotope": "Si-29", "isotropic": -47.3, "principal_values": [-51.9, -46.0, -44.1]}, {"atom": "Si99", "isotope": "Si-29", "isotropic": -8.1, "principal_values": [-16.4, -4.9, -3.0]}], "localised_orbitals": [{"eV": -0.22, "spin": "up", "filling": 1.0, "share_on_the_near_atoms": 0.42, "largest_shares": {"Si100": 0.2, "Si83": 0.03}}, {"eV": 1.2, "spin": "down", "filling": 0.0, "share_on_the_near_atoms": 0.69, "largest_shares": {"Si100": 0.35, "Si99": 0.05}}], "included_correction_for_periodic_images_eV": 0.0}], "passivated_in_HSE06": [{"charge": "0", "net_spin_moment_mu_B": 0, "atoms": [{"atom": "As238", "bonds_angstrom": {"Si91": 2.393, "Si92": 2.421, "Si99": 2.462}, "bond_angles_degrees": [100.2, 101.2, 104.4], "iao_charge": -0.21}], "new_bonds_angstrom": {"Si91–As238": 2.39, "Si92–As238": 2.42, "Si99–As238": 2.46}, "largest_move_of_a_host_atom_angstrom": {"within 5 Å": 0.07, "beyond": 0.03}, "included_correction_for_periodic_images_eV": 0.0, "near_atoms_angstrom": {"As238": [0.0, 0.0, 0.0], "Si91": [-0.93, 1.66, -1.46], "Si92": [1.81, -0.98, -1.28], "Si99": [-1.68, -1.79, -0.18], "O192": [1.85, 0.2, 2.68], "O110": [-2.06, -2.25, 1.32], "Si84": [0.59, -2.29, -2.82], "O164": [-0.39, 2.6, 2.65], "Si83": [-2.25, 0.44, -2.95], "O112": [2.95, 2.21, 1.07], "Si96": [-3.46, -0.91, -1.48], "Si97": [-2.6, 2.88, -0.34], "Si89": [-0.73, -3.59, -1.38], "Si103": [3.07, -2.48, 0.2], "Hf224": [1.62, 2.3, 2.81], "Si82": [0.49, 3.14, -2.68], "O106": [-3.77, 1.79, 0.3]}}], "charges_tried_and_not_held_with_the_passivant": {"r²SCAN": {"−1": "an electron lay in the stack's own empty states, wholly or in part", "−2": "an electron lay in the stack's own empty states, wholly or in part"}}, "run_times": ["r²SCAN relaxation in our DFT code, 11 runs (236 to 237 atoms): 114 to 410 s each on 16 vCPUs (AMD EPYC).", "search of the defect's forms with the learned potential PET-MAD, 2 runs (236 atoms): 147 to 215 s each on 16 vCPUs (AMD EPYC).", "r²SCAN single point with a search for lower states in our DFT code, 4 runs (236 to 237 atoms): 243 to 712 s each on 16 vCPUs (AMD EPYC).", "r²SCAN rough single points on the proposed forms in our DFT code, 2 runs (236 atoms): 102 to 231 s each on 16 vCPUs (AMD EPYC).", "HSE06 relaxation in our DFT code (237 atoms): 712 s on 16 vCPUs (AMD EPYC).", "HSE06 single point with a search for lower states in our DFT code (237 atoms): 1,194 s on 32 vCPUs (AMD EPYC).", "HSE06 relaxation in our DFT code, 3 runs (236 atoms): 21 to 43 s each on one H200.", "HSE06 single point with a search for lower states in our DFT code, 3 runs (236 atoms): 56 to 67 s each on one H200.", "HISS single point with a search for lower states in our DFT code, 3 runs (236 atoms): 71 to 94 s each on one H200.", "HISS single point with a search for lower states in our DFT code (237 atoms): 1,365 s on 32 vCPUs (AMD EPYC).", "TASK single point with a search for lower states in our DFT code, 4 runs (236 to 237 atoms): 240 to 471 s each on 16 vCPUs (AMD EPYC).", "r²SCAN relaxation in our DFT code, 4 runs (236 atoms): 13 to 22 s each on one H100.", "r²SCAN single point with a search for lower states in our DFT code (236 atoms): 17 s on one H100.", "HSE06 relaxation in our DFT code (236 atoms): 19 s on one H100.", "HSE06 single point with a search for lower states in our DFT code (236 atoms): 61 s on one H100.", "HISS single point with a search for lower states in our DFT code (236 atoms): 79 s on one H100."]}